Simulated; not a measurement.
{"series": "interstitial H in a stack of amorphous HfO₂ on monolayer MoS₂, by its depth at interface 2, monolayer MoS₂ over amorphous HfO₂", "what_changes": "its depth, and with it the local bonds and strain, and the potential of any built-in field, which in a glass is an accident of this small cell", "about": "These values are gathered from the members' own records, and the series may have further members that aren't given here. A pair of members is compared in the methods that have both. The methods disagree on it if two put it in opposite orders, each by more than any stated margin, and it's otherwise too close to tell if one is within that margin. Signs are counted likewise. A percentage is null where the mean size is within the margin. Agreement between methods doesn't show that they're right.", "quantities": [{"quantity": "the formation energy of charge −1, in eV, with atoms exchanged with their elements and the Fermi level at the valence edge of monolayer MoS₂", "methods_and_checks": ["Plane-wave PAW DFT, with waves that fade out about a cutoff of 510 eV and end at 561, the one k-point (¼, ¼, ¼) and 0.01 eV of Gaussian smearing. The meta-GGA r²SCAN and the screened hybrid HSE06 each relaxed all the atoms, at a fixed lattice. In this stack r²SCAN has rVV10 and HSE06 has D3(BJ), and the others have no dispersion. In the model that corrects for periodic images, the sheet has its bulk crystal's permittivities over one layer's spacing, and a further 0.6 Å of vacuum, with smoothed edges, parts it from the insulator on each side. That width was fitted to the far atoms' potentials in 58 charged states of such stacks with glasses, and in five with h-BN. Each cell is a periodic stack of 200 to 350 atoms or so, and a charge's images are corrected for in a model of layered dielectrics. Each charge has the lowest form that a search found near that site with the charge kept at the defect. Where a level lies outside the stack's gap, one of its charges is only metastable, and may lie several eV over a form that gives its carrier to the bands. A layer's band edges are calculated apart, in the same functional on a k-mesh, and lined up by the potential at its inner atoms. They are the bulk material's, and lack a thin layer's confinement, though a monolayer's are those of the lone sheet. A crystal's have r²SCAN's shift from spin–orbit coupling, which nothing else has, and a glass's lie in the tails of its bands. Against 10 measured levels of dangling bonds at Si and SiC under SiO₂, HSE06 was 0.58 eV off on average (28% of the gap). That failed our check, as it did no better between like cases than predicting no change. On Si its +1/0 levels were on average 0.31 eV too low (28%), and its 0/−1 levels 0.13 eV too high (12%). On SiC those of a C adatom over a second-layer C, which may not be the measured centre, were 2.01 eV too high (62%). Against 46 measured levels of main-group defects in bulk crystals, placed in the middle of such stacks' channels, HSE06 gave a value for 43, and was 0.13 eV off on average (7% of the gap). That missed our marks, but beat predicting no change between like cases. Against 24 measured levels of transition metals placed likewise, HSE06 was 0.18 eV off on average (13% of the gap). That passed our check. Against 9 measured levels in insulators, which are less surely assigned, HSE06 gave a value for 7, and was 0.54 eV off on average (8% of the insulator's calculated gap), mostly too low. That missed our marks, but beat predicting no change between like cases. Against 36 measured valence offsets at insulators, HSE06 was 0.73 eV off on average (36% of their size), mostly too low. That missed our marks, but beat predicting no change between like cases. HSE06's isotropic hyperfine couplings were a median of 22% from 9 measured ones. That missed our marks, but beat predicting no change between like cases."], "members": [{"member": "6.3 Å into the amorphous HfO₂ from interface 2, monolayer MoS₂ over amorphous HfO₂ (started beside O188)", "note": "In charge +1 the atoms ended in different forms in HSE06 and r²SCAN, so part of their difference is one of structure.", "HSE06": 3.45, "HISS": 3.8, "r²SCAN": 3.08}, {"member": "0.4 Å into the amorphous HfO₂ from interface 2, monolayer MoS₂ over amorphous HfO₂ (started beside O135)", "HSE06": 3.4, "HISS": 3.68, "r²SCAN": 2.99}, {"member": "0.2 Å into the amorphous HfO₂ from interface 2, monolayer MoS₂ over amorphous HfO₂ (started beside O146)", "note": "In charge +1 the atoms ended in different forms in HSE06 and r²SCAN, so part of their difference is one of structure.", "HSE06": 3.15, "HISS": 3.46, "r²SCAN": 2.75}, {"member": "0.4 Å into the monolayer MoS₂ from interface 2, monolayer MoS₂ over amorphous HfO₂ (started beside S14)", "HSE06": 3.19, "HISS": 3.3, "r²SCAN": 2.99}, {"member": "0.5 Å into the monolayer MoS₂ from interface 2, monolayer MoS₂ over amorphous HfO₂ (started beside O149)", "HSE06": 3.15, "HISS": 3.24, "r²SCAN": 2.96}], "agreement": {"margin": 0.05, "all methods": {"on_each_member's_sign": {"agree": 5, "disagree": 0}, "on_each_pair's_order": {"agree": 4, "disagree": 2, "too_close_to_tell": 4}}, "HISS against HSE06": {"on_each_member's_sign": {"agree": 5, "disagree": 0}, "on_each_pair's_order": {"agree": 6, "disagree": 0, "too_close_to_tell": 4}, "mean_difference": 0.228, "mean_absolute_difference_as_percent_of_the_mean_size": 7.0, "mean_absolute_difference_in_changes_between_members_as_percent_of_their_mean_size": 84.7}, "r²SCAN against HSE06": {"on_each_member's_sign": {"agree": 5, "disagree": 0}, "on_each_pair's_order": {"agree": 4, "disagree": 0, "too_close_to_tell": 6}, "mean_difference": -0.314, "mean_absolute_difference_as_percent_of_the_mean_size": 9.6, "mean_absolute_difference_in_changes_between_members_as_percent_of_their_mean_size": 75.3}}}, {"quantity": "the level +1/−1, in eV over the valence edge of monolayer MoS₂", "methods_and_checks": ["Plane-wave PAW DFT, with waves that fade out about a cutoff of 510 eV and end at 561, the one k-point (¼, ¼, ¼) and 0.01 eV of Gaussian smearing. The meta-GGA r²SCAN and the screened hybrid HSE06 each relaxed all the atoms, at a fixed lattice. In this stack r²SCAN has rVV10 and HSE06 has D3(BJ), and the others have no dispersion. In the model that corrects for periodic images, the sheet has its bulk crystal's permittivities over one layer's spacing, and a further 0.6 Å of vacuum, with smoothed edges, parts it from the insulator on each side. That width was fitted to the far atoms' potentials in 58 charged states of such stacks with glasses, and in five with h-BN. Each cell is a periodic stack of 200 to 350 atoms or so, and a charge's images are corrected for in a model of layered dielectrics. Each charge has the lowest form that a search found near that site with the charge kept at the defect. Where a level lies outside the stack's gap, one of its charges is only metastable, and may lie several eV over a form that gives its carrier to the bands. A layer's band edges are calculated apart, in the same functional on a k-mesh, and lined up by the potential at its inner atoms. They are the bulk material's, and lack a thin layer's confinement, though a monolayer's are those of the lone sheet. A crystal's have r²SCAN's shift from spin–orbit coupling, which nothing else has, and a glass's lie in the tails of its bands. Against 10 measured levels of dangling bonds at Si and SiC under SiO₂, HSE06 was 0.58 eV off on average (28% of the gap). That failed our check, as it did no better between like cases than predicting no change. On Si its +1/0 levels were on average 0.31 eV too low (28%), and its 0/−1 levels 0.13 eV too high (12%). On SiC those of a C adatom over a second-layer C, which may not be the measured centre, were 2.01 eV too high (62%). Against 46 measured levels of main-group defects in bulk crystals, placed in the middle of such stacks' channels, HSE06 gave a value for 43, and was 0.13 eV off on average (7% of the gap). That missed our marks, but beat predicting no change between like cases. Against 24 measured levels of transition metals placed likewise, HSE06 was 0.18 eV off on average (13% of the gap). That passed our check. Against 9 measured levels in insulators, which are less surely assigned, HSE06 gave a value for 7, and was 0.54 eV off on average (8% of the insulator's calculated gap), mostly too low. That missed our marks, but beat predicting no change between like cases. Against 36 measured valence offsets at insulators, HSE06 was 0.73 eV off on average (36% of their size), mostly too low. That missed our marks, but beat predicting no change between like cases. HSE06's isotropic hyperfine couplings were a median of 22% from 9 measured ones. That missed our marks, but beat predicting no change between like cases."], "members": [{"member": "in charge +1, 5.4 Å into the amorphous HfO₂ from interface 2, monolayer MoS₂ over amorphous HfO₂; in charge −1, 6.3 Å into the amorphous HfO₂ from interface 2, monolayer MoS₂ over amorphous HfO₂ (started beside O188)", "note": "In charge +1 the atoms ended in different forms in HSE06 and r²SCAN, so part of their difference is one of structure.", "HSE06": 3.07, "HISS": 3.29, "TASK": 2.8, "r²SCAN": 2.64}, {"member": "in charge +1, 0.5 Å into the amorphous HfO₂ from interface 2, monolayer MoS₂ over amorphous HfO₂; in charge −1, 0.4 Å into the amorphous HfO₂ from interface 2, monolayer MoS₂ over amorphous HfO₂ (started beside O135)", "HSE06": 3.13, "HISS": 3.34, "TASK": 2.92, "r²SCAN": 2.63}, {"member": "in charge +1, 0.5 Å into the amorphous HfO₂ from interface 2, monolayer MoS₂ over amorphous HfO₂; in charge −1, 0.2 Å into the amorphous HfO₂ from interface 2, monolayer MoS₂ over amorphous HfO₂ (started beside O146)", "note": "In charge +1 the atoms ended in different forms in HSE06 and r²SCAN, so part of their difference is one of structure.", "HSE06": 3.01, "HISS": 3.22, "TASK": 2.81, "r²SCAN": 2.52}, {"member": "in charge +1, 0.5 Å into the amorphous HfO₂ from interface 2, monolayer MoS₂ over amorphous HfO₂; in charge −1, 0.4 Å into the monolayer MoS₂ from interface 2, monolayer MoS₂ over amorphous HfO₂ (started beside S14)", "HSE06": 3.01, "HISS": 3.14, "TASK": 2.89, "r²SCAN": 2.64}, {"member": "in charge +1, 0.5 Å into the amorphous HfO₂ from interface 2, monolayer MoS₂ over amorphous HfO₂; in charge −1, 0.5 Å into the monolayer MoS₂ from interface 2, monolayer MoS₂ over amorphous HfO₂ (started beside O149)", "HSE06": 2.99, "HISS": 3.11, "TASK": 2.88, "r²SCAN": 2.62}], "agreement": {"margin": 0.05, "HISS against HSE06": {"on_each_member's_sign": {"agree": 5, "disagree": 0}, "on_each_pair's_order": {"agree": 6, "disagree": 0, "too_close_to_tell": 4}, "mean_difference": 0.178, "mean_absolute_difference_as_percent_of_the_mean_size": 5.9, "mean_absolute_difference_in_changes_between_members_as_percent_of_their_mean_size": 82.4}, "TASK against HSE06": {"on_each_member's_sign": {"agree": 5, "disagree": 0}, "on_each_pair's_order": {"agree": 2, "disagree": 2, "too_close_to_tell": 6}, "mean_difference": -0.182, "mean_absolute_difference_as_percent_of_the_mean_size": 6.0, "mean_absolute_difference_in_changes_between_members_as_percent_of_their_mean_size": 120.6}, "r²SCAN against HSE06": {"on_each_member's_sign": {"agree": 5, "disagree": 0}, "on_each_pair's_order": {"agree": 2, "disagree": 0, "too_close_to_tell": 8}, "mean_difference": -0.432, "mean_absolute_difference_as_percent_of_the_mean_size": 14.2, "mean_absolute_difference_in_changes_between_members_as_percent_of_their_mean_size": 111.8}}}, {"quantity": "the formation energy of charge +1, in eV, with atoms exchanged with their elements and the Fermi level at the valence edge of monolayer MoS₂", "methods_and_checks": ["Plane-wave PAW DFT, with waves that fade out about a cutoff of 510 eV and end at 561, the one k-point (¼, ¼, ¼) and 0.01 eV of Gaussian smearing. The meta-GGA r²SCAN and the screened hybrid HSE06 each relaxed all the atoms, at a fixed lattice. In this stack r²SCAN has rVV10 and HSE06 has D3(BJ), and the others have no dispersion. In the model that corrects for periodic images, the sheet has its bulk crystal's permittivities over one layer's spacing, and a further 0.6 Å of vacuum, with smoothed edges, parts it from the insulator on each side. That width was fitted to the far atoms' potentials in 58 charged states of such stacks with glasses, and in five with h-BN. Each cell is a periodic stack of 200 to 350 atoms or so, and a charge's images are corrected for in a model of layered dielectrics. Each charge has the lowest form that a search found near that site with the charge kept at the defect. Where a level lies outside the stack's gap, one of its charges is only metastable, and may lie several eV over a form that gives its carrier to the bands. A layer's band edges are calculated apart, in the same functional on a k-mesh, and lined up by the potential at its inner atoms. They are the bulk material's, and lack a thin layer's confinement, though a monolayer's are those of the lone sheet. A crystal's have r²SCAN's shift from spin–orbit coupling, which nothing else has, and a glass's lie in the tails of its bands. Against 10 measured levels of dangling bonds at Si and SiC under SiO₂, HSE06 was 0.58 eV off on average (28% of the gap). That failed our check, as it did no better between like cases than predicting no change. On Si its +1/0 levels were on average 0.31 eV too low (28%), and its 0/−1 levels 0.13 eV too high (12%). On SiC those of a C adatom over a second-layer C, which may not be the measured centre, were 2.01 eV too high (62%). Against 46 measured levels of main-group defects in bulk crystals, placed in the middle of such stacks' channels, HSE06 gave a value for 43, and was 0.13 eV off on average (7% of the gap). That missed our marks, but beat predicting no change between like cases. Against 24 measured levels of transition metals placed likewise, HSE06 was 0.18 eV off on average (13% of the gap). That passed our check. Against 9 measured levels in insulators, which are less surely assigned, HSE06 gave a value for 7, and was 0.54 eV off on average (8% of the insulator's calculated gap), mostly too low. That missed our marks, but beat predicting no change between like cases. Against 36 measured valence offsets at insulators, HSE06 was 0.73 eV off on average (36% of their size), mostly too low. That missed our marks, but beat predicting no change between like cases. HSE06's isotropic hyperfine couplings were a median of 22% from 9 measured ones. That missed our marks, but beat predicting no change between like cases."], "members": [{"member": "5.4 Å into the amorphous HfO₂ from interface 2, monolayer MoS₂ over amorphous HfO₂ (started beside O188)", "note": "In charge +1 the atoms ended in different forms in HSE06 and r²SCAN, so part of their difference is one of structure.", "HSE06": -2.68, "HISS": -2.78, "r²SCAN": -2.19}, {"member": "0.5 Å into the amorphous HfO₂ from interface 2, monolayer MoS₂ over amorphous HfO₂ (started beside O135)", "HSE06": -2.87, "HISS": -2.99, "r²SCAN": -2.27}, {"member": "0.5 Å into the amorphous HfO₂ from interface 2, monolayer MoS₂ over amorphous HfO₂ (started beside O146)", "note": "In charge +1 the atoms ended in different forms in HSE06 and r²SCAN, so part of their difference is one of structure.", "HSE06": -2.87, "HISS": -2.99, "r²SCAN": -2.28}, {"member": "0.5 Å into the amorphous HfO₂ from interface 2, monolayer MoS₂ over amorphous HfO₂ (started beside S14)", "HSE06": -2.83, "HISS": -2.98, "r²SCAN": -2.28}, {"member": "0.5 Å into the amorphous HfO₂ from interface 2, monolayer MoS₂ over amorphous HfO₂ (started beside O149)", "HSE06": -2.83, "HISS": -2.98, "r²SCAN": -2.28}], "agreement": {"margin": 0.05, "all methods": {"on_each_member's_sign": {"agree": 5, "disagree": 0}, "on_each_pair's_order": {"agree": 4, "disagree": 0, "too_close_to_tell": 6}}, "HISS against HSE06": {"on_each_member's_sign": {"agree": 5, "disagree": 0}, "on_each_pair's_order": {"agree": 4, "disagree": 0, "too_close_to_tell": 6}, "mean_difference": -0.128, "mean_absolute_difference_as_percent_of_the_mean_size": 4.5, "mean_absolute_difference_in_changes_between_members_as_percent_of_their_mean_size": 31.0}, "r²SCAN against HSE06": {"on_each_member's_sign": {"agree": 5, "disagree": 0}, "on_each_pair's_order": {"agree": 4, "disagree": 0, "too_close_to_tell": 6}, "mean_difference": 0.556, "mean_absolute_difference_as_percent_of_the_mean_size": 19.7, "mean_absolute_difference_in_changes_between_members_as_percent_of_their_mean_size": 61.9}}}, {"quantity": "the level +1/0, in eV over the valence edge of monolayer MoS₂", "methods_and_checks": ["Plane-wave PAW DFT, with waves that fade out about a cutoff of 510 eV and end at 561, the one k-point (¼, ¼, ¼) and 0.01 eV of Gaussian smearing. The meta-GGA r²SCAN and the screened hybrid HSE06 each relaxed all the atoms, at a fixed lattice. In this stack r²SCAN has rVV10 and HSE06 has D3(BJ), and the others have no dispersion. In the model that corrects for periodic images, the sheet has its bulk crystal's permittivities over one layer's spacing, and a further 0.6 Å of vacuum, with smoothed edges, parts it from the insulator on each side. That width was fitted to the far atoms' potentials in 58 charged states of such stacks with glasses, and in five with h-BN. Each cell is a periodic stack of 200 to 350 atoms or so, and a charge's images are corrected for in a model of layered dielectrics. Each charge has the lowest form that a search found near that site with the charge kept at the defect. Where a level lies outside the stack's gap, one of its charges is only metastable, and may lie several eV over a form that gives its carrier to the bands. A layer's band edges are calculated apart, in the same functional on a k-mesh, and lined up by the potential at its inner atoms. They are the bulk material's, and lack a thin layer's confinement, though a monolayer's are those of the lone sheet. A crystal's have r²SCAN's shift from spin–orbit coupling, which nothing else has, and a glass's lie in the tails of its bands. Against 10 measured levels of dangling bonds at Si and SiC under SiO₂, HSE06 was 0.58 eV off on average (28% of the gap). That failed our check, as it did no better between like cases than predicting no change. On Si its +1/0 levels were on average 0.31 eV too low (28%), and its 0/−1 levels 0.13 eV too high (12%). On SiC those of a C adatom over a second-layer C, which may not be the measured centre, were 2.01 eV too high (62%). Against 46 measured levels of main-group defects in bulk crystals, placed in the middle of such stacks' channels, HSE06 gave a value for 43, and was 0.13 eV off on average (7% of the gap). That missed our marks, but beat predicting no change between like cases. Against 24 measured levels of transition metals placed likewise, HSE06 was 0.18 eV off on average (13% of the gap). That passed our check. Against 9 measured levels in insulators, which are less surely assigned, HSE06 gave a value for 7, and was 0.54 eV off on average (8% of the insulator's calculated gap), mostly too low. That missed our marks, but beat predicting no change between like cases. Against 36 measured valence offsets at insulators, HSE06 was 0.73 eV off on average (36% of their size), mostly too low. That missed our marks, but beat predicting no change between like cases. HSE06's isotropic hyperfine couplings were a median of 22% from 9 measured ones. That missed our marks, but beat predicting no change between like cases."], "members": [{"member": "in charge +1, 0.5 Å into the amorphous HfO₂ from interface 2, monolayer MoS₂ over amorphous HfO₂; in charge 0, 0.4 Å into the monolayer MoS₂ from interface 2, monolayer MoS₂ over amorphous HfO₂ (started beside O146)", "note": "In HSE06 these two charges are never the lowest together. In charge +1 the atoms ended in different forms in HSE06 and r²SCAN, so part of their difference is one of structure.", "HSE06": 4.26, "HISS": 4.4, "TASK": 4.02, "r²SCAN": 3.75}, {"member": "in charge +1, 0.5 Å into the amorphous HfO₂ from interface 2, monolayer MoS₂ over amorphous HfO₂; in charge 0, 0.4 Å into the monolayer MoS₂ from interface 2, monolayer MoS₂ over amorphous HfO₂ (started beside S14)", "note": "In HSE06 these two charges are never the lowest together.", "HSE06": 4.3, "HISS": 4.45, "TASK": 4.08, "r²SCAN": 3.82}], "agreement": {"margin": 0.05, "HISS against HSE06": {"on_each_member's_sign": {"agree": 2, "disagree": 0}, "on_each_pair's_order": {"agree": 0, "disagree": 0, "too_close_to_tell": 1}, "mean_difference": 0.145, "mean_absolute_difference_as_percent_of_the_mean_size": 3.4, "mean_absolute_difference_in_changes_between_members_as_percent_of_their_mean_size": null}, "TASK against HSE06": {"on_each_member's_sign": {"agree": 2, "disagree": 0}, "on_each_pair's_order": {"agree": 0, "disagree": 0, "too_close_to_tell": 1}, "mean_difference": -0.23, "mean_absolute_difference_as_percent_of_the_mean_size": 5.4, "mean_absolute_difference_in_changes_between_members_as_percent_of_their_mean_size": null}, "r²SCAN against HSE06": {"on_each_member's_sign": {"agree": 2, "disagree": 0}, "on_each_pair's_order": {"agree": 0, "disagree": 0, "too_close_to_tell": 1}, "mean_difference": -0.495, "mean_absolute_difference_as_percent_of_the_mean_size": 11.6, "mean_absolute_difference_in_changes_between_members_as_percent_of_their_mean_size": null}}}, {"quantity": "the level 0/−1, in eV over the valence edge of monolayer MoS₂", "methods_and_checks": ["Plane-wave PAW DFT, with waves that fade out about a cutoff of 510 eV and end at 561, the one k-point (¼, ¼, ¼) and 0.01 eV of Gaussian smearing. The meta-GGA r²SCAN and the screened hybrid HSE06 each relaxed all the atoms, at a fixed lattice. In this stack r²SCAN has rVV10 and HSE06 has D3(BJ), and the others have no dispersion. In the model that corrects for periodic images, the sheet has its bulk crystal's permittivities over one layer's spacing, and a further 0.6 Å of vacuum, with smoothed edges, parts it from the insulator on each side. That width was fitted to the far atoms' potentials in 58 charged states of such stacks with glasses, and in five with h-BN. Each cell is a periodic stack of 200 to 350 atoms or so, and a charge's images are corrected for in a model of layered dielectrics. Each charge has the lowest form that a search found near that site with the charge kept at the defect. Where a level lies outside the stack's gap, one of its charges is only metastable, and may lie several eV over a form that gives its carrier to the bands. A layer's band edges are calculated apart, in the same functional on a k-mesh, and lined up by the potential at its inner atoms. They are the bulk material's, and lack a thin layer's confinement, though a monolayer's are those of the lone sheet. A crystal's have r²SCAN's shift from spin–orbit coupling, which nothing else has, and a glass's lie in the tails of its bands. Against 10 measured levels of dangling bonds at Si and SiC under SiO₂, HSE06 was 0.58 eV off on average (28% of the gap). That failed our check, as it did no better between like cases than predicting no change. On Si its +1/0 levels were on average 0.31 eV too low (28%), and its 0/−1 levels 0.13 eV too high (12%). On SiC those of a C adatom over a second-layer C, which may not be the measured centre, were 2.01 eV too high (62%). Against 46 measured levels of main-group defects in bulk crystals, placed in the middle of such stacks' channels, HSE06 gave a value for 43, and was 0.13 eV off on average (7% of the gap). That missed our marks, but beat predicting no change between like cases. Against 24 measured levels of transition metals placed likewise, HSE06 was 0.18 eV off on average (13% of the gap). That passed our check. Against 9 measured levels in insulators, which are less surely assigned, HSE06 gave a value for 7, and was 0.54 eV off on average (8% of the insulator's calculated gap), mostly too low. That missed our marks, but beat predicting no change between like cases. Against 36 measured valence offsets at insulators, HSE06 was 0.73 eV off on average (36% of their size), mostly too low. That missed our marks, but beat predicting no change between like cases. HSE06's isotropic hyperfine couplings were a median of 22% from 9 measured ones. That missed our marks, but beat predicting no change between like cases."], "members": [{"member": "in charge 0, 0.4 Å into the monolayer MoS₂ from interface 2, monolayer MoS₂ over amorphous HfO₂; in charge −1, 0.2 Å into the amorphous HfO₂ from interface 2, monolayer MoS₂ over amorphous HfO₂ (started beside O146)", "note": "In HSE06 these two charges are never the lowest together. In charge +1 the atoms ended in different forms in HSE06 and r²SCAN, so part of their difference is one of structure.", "HSE06": 1.76, "HISS": 2.05, "TASK": 1.61, "r²SCAN": 1.28}, {"member": "in charge 0, 0.4 Å into the monolayer MoS₂ from interface 2, monolayer MoS₂ over amorphous HfO₂; in charge −1, 0.4 Å into the monolayer MoS₂ from interface 2, monolayer MoS₂ over amorphous HfO₂ (started beside S14)", "note": "In HSE06 these two charges are never the lowest together.", "HSE06": 1.73, "HISS": 1.82, "TASK": 1.69, "r²SCAN": 1.45}], "agreement": {"margin": 0.05, "HISS against HSE06": {"on_each_member's_sign": {"agree": 2, "disagree": 0}, "on_each_pair's_order": {"agree": 0, "disagree": 0, "too_close_to_tell": 1}, "mean_difference": 0.19, "mean_absolute_difference_as_percent_of_the_mean_size": 10.9, "mean_absolute_difference_in_changes_between_members_as_percent_of_their_mean_size": null}, "TASK against HSE06": {"on_each_member's_sign": {"agree": 2, "disagree": 0}, "on_each_pair's_order": {"agree": 0, "disagree": 0, "too_close_to_tell": 1}, "mean_difference": -0.095, "mean_absolute_difference_as_percent_of_the_mean_size": 5.4, "mean_absolute_difference_in_changes_between_members_as_percent_of_their_mean_size": null}, "r²SCAN against HSE06": {"on_each_member's_sign": {"agree": 2, "disagree": 0}, "on_each_pair's_order": {"agree": 0, "disagree": 0, "too_close_to_tell": 1}, "mean_difference": -0.38, "mean_absolute_difference_as_percent_of_the_mean_size": 21.8, "mean_absolute_difference_in_changes_between_members_as_percent_of_their_mean_size": null}}}, {"quantity": "the formation energy of charge 0, in eV, with atoms exchanged with their elements", "methods_and_checks": ["Plane-wave PAW DFT, with waves that fade out about a cutoff of 510 eV and end at 561, the one k-point (¼, ¼, ¼) and 0.01 eV of Gaussian smearing. The meta-GGA r²SCAN and the screened hybrid HSE06 each relaxed all the atoms, at a fixed lattice. In this stack r²SCAN has rVV10 and HSE06 has D3(BJ), and the others have no dispersion. In the model that corrects for periodic images, the sheet has its bulk crystal's permittivities over one layer's spacing, and a further 0.6 Å of vacuum, with smoothed edges, parts it from the insulator on each side. That width was fitted to the far atoms' potentials in 58 charged states of such stacks with glasses, and in five with h-BN. Each cell is a periodic stack of 200 to 350 atoms or so, and a charge's images are corrected for in a model of layered dielectrics. Each charge has the lowest form that a search found near that site with the charge kept at the defect. Where a level lies outside the stack's gap, one of its charges is only metastable, and may lie several eV over a form that gives its carrier to the bands. A layer's band edges are calculated apart, in the same functional on a k-mesh, and lined up by the potential at its inner atoms. They are the bulk material's, and lack a thin layer's confinement, though a monolayer's are those of the lone sheet. A crystal's have r²SCAN's shift from spin–orbit coupling, which nothing else has, and a glass's lie in the tails of its bands. Against 10 measured levels of dangling bonds at Si and SiC under SiO₂, HSE06 was 0.58 eV off on average (28% of the gap). That failed our check, as it did no better between like cases than predicting no change. On Si its +1/0 levels were on average 0.31 eV too low (28%), and its 0/−1 levels 0.13 eV too high (12%). On SiC those of a C adatom over a second-layer C, which may not be the measured centre, were 2.01 eV too high (62%). Against 46 measured levels of main-group defects in bulk crystals, placed in the middle of such stacks' channels, HSE06 gave a value for 43, and was 0.13 eV off on average (7% of the gap). That missed our marks, but beat predicting no change between like cases. Against 24 measured levels of transition metals placed likewise, HSE06 was 0.18 eV off on average (13% of the gap). That passed our check. Against 9 measured levels in insulators, which are less surely assigned, HSE06 gave a value for 7, and was 0.54 eV off on average (8% of the insulator's calculated gap), mostly too low. That missed our marks, but beat predicting no change between like cases. Against 36 measured valence offsets at insulators, HSE06 was 0.73 eV off on average (36% of their size), mostly too low. That missed our marks, but beat predicting no change between like cases. HSE06's isotropic hyperfine couplings were a median of 22% from 9 measured ones. That missed our marks, but beat predicting no change between like cases."], "members": [{"member": "0.4 Å into the monolayer MoS₂ from interface 2, monolayer MoS₂ over amorphous HfO₂ (started beside O146)", "note": "In charge +1 the atoms ended in different forms in HSE06 and r²SCAN, so part of their difference is one of structure.", "HSE06": 1.4, "HISS": 1.41, "r²SCAN": 1.47}, {"member": "0.4 Å into the monolayer MoS₂ from interface 2, monolayer MoS₂ over amorphous HfO₂ (started beside S14)", "HSE06": 1.46, "HISS": 1.48, "r²SCAN": 1.54}], "agreement": {"margin": 0.05, "all methods": {"on_each_member's_sign": {"agree": 2, "disagree": 0}, "on_each_pair's_order": {"agree": 1, "disagree": 0}}, "HISS against HSE06": {"on_each_member's_sign": {"agree": 2, "disagree": 0}, "on_each_pair's_order": {"agree": 1, "disagree": 0}, "mean_difference": 0.015, "mean_absolute_difference_as_percent_of_the_mean_size": 1.0, "mean_absolute_difference_in_changes_between_members_as_percent_of_their_mean_size": 16.7}, "r²SCAN against HSE06": {"on_each_member's_sign": {"agree": 2, "disagree": 0}, "on_each_pair's_order": {"agree": 1, "disagree": 0}, "mean_difference": 0.075, "mean_absolute_difference_as_percent_of_the_mean_size": 5.2, "mean_absolute_difference_in_changes_between_members_as_percent_of_their_mean_size": 16.7}}}]}